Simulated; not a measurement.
{"subject": "A step of wet etching: the Si–Cl bond of SiH₂(SiH₃)–Cl, attacked in water by water, with 3 further water molecules", "context": "The cluster is a free molecule that stands for one site of silicon after a halogen's etch, with no lattice to hold it. The etchant is met in rinses and every aqueous bath. Clusters and etchants are crossed systematically, so this needn't be a workable etch, and one step's rate isn't a film's etch rate.", "cluster_smiles": "[SiH3][SiH2:1][Cl:2]", "etchant_smiles": "[OH2:3]", "numbered_atoms": "1 is the centre, 2 leaves it, and 3 or an atom like it attacks. Protons on N, O, S and halogens are free to move, so the names are of the starting forms.", "total_charge": 0, "method": {"search": "A learned potential (OrbMol-v2), with a correction for the solvent that we fitted to DFT, searched at random for the complexes, intermediates and saddles, with protons passing directly or by way of the other molecules. It kept only paths on which the named etchant breaks the named bond, though a water may bind the centre too, and which leave the cluster's other bonds whole. So an attack by another of the molecules, on another bond or on a capping group may be faster. Most of that search ran on a quicker network that we taught to copy the potential, which then refined the lowest. All structures are closed shells, so no path by way of radicals, or of the solid's own electrons and holes, was searched.", "structures_and_vibrations": "B3LYP-D4 in PySCF, in a C-PCM continuum of water with SMD's radii (but at least 2 Å for metals), then converged the lowest candidates, followed each saddle downhill to both its ends by relaxations in short steps, and gave the vibrations, by differences of its forces. Its basis is def2-SVP on H to F, and def2-TZVP on heavier atoms without the main groups' f functions, with diffuse functions on N, chalcogens and halogens. Every structure, vibration and energy here is from DFT or beyond. ", "energies": "Final energies are single points by PySCF, in the def2-TZVPD basis with density fitting, in SMD's continuum of water at 25 °C, with SMD18's radii for Br and I and at least 2 Å for each metal. Elements past Kr have def2's scalar-relativistic core potentials, and there is no other relativity, no spin–orbit coupling and no counterpoise correction. The second continuum is C-PCM, with 1.2 times the van der Waals radii (1.32 Å for H, and at least 2.4 Å for metals) and no surface tensions. The values in a vacuum are on the same structures. There most ions with two or more negative charges don't bind their last electrons, which only the basis holds in. CCSD(T) is a composite estimate of its basis limit in a vacuum, with ωB97M-V's solvation energy added: Hartree–Fock in quadruple zeta, MP2's correlation extrapolated from triple and quadruple zeta (both by PySCF), and Psi4's DLPNO-CCSD(T) less its local MP2 in triple zeta, with its normal cut-offs, but for a tight one on pairs and looser ones on triples. The bases are jun-cc-pV(n+d)Z for H, B to F and Al to Cl, cc-pwCVnZ for the d block, and aug-cc-pwCVnZ less its highest diffuse shell for the heavier p block, with core potentials from Cu on. The d block's outer cores and the heavier p block's d shells are correlated, and other cores are frozen. On 14 small reactions of ours, the local approximation was 0.014 eV (0.6% of their mean size) from canonical CCSD(T) on average, and at most 0.04 eV (3%), and bound every complex a little too weakly.", "charges_and_bond_orders": "Charges, Wiberg's bond orders (both in intrinsic atomic orbitals) and frontier levels are ωB97M-V's in SMD. Atoms are numbered by their lines in that point's own structure, and angles are in degrees.", "free_energies": "A free energy adds to each method's energy the zero-point and thermal terms of a rigid rotor and harmonic oscillator, with Grimme's free-rotor entropy for soft modes, at 1 mol/L. Each state is the lowest arrangement that was found for it, with no symmetry number or entropy of conformers, so values are for one bond. Changes of conformer and of hydrogen bonds, the moves of protons away from an intermediate's centre or within the reactants' and products' complexes, and a metal's uptake of water are all taken to be fast.", "barriers_and_rates": "The barrier is the largest rise in free energy along the path, from the separate reactants, their complex, or any intermediate that is reached before that rise's top. B3LYP-D4, with estimated thermal terms, judges which minima off the path are so reached. But where such a minimum seemed deep enough to raise the barrier, and its way in lay within about 30 kJ/mol of that top, ωB97M-V at 25 °C settles it for all methods. Every method's barrier is along the path that is lowest by ωB97M-V, which needn't be its own lowest. Rates are Eyring's, with no tunnelling or recrossing. The continuum is that of pure water at 25 °C at every temperature, which is a rough stand-in for a hot or concentrated bath, and its own entropy is counted in the energy. Bringing molecules together costs a gas's entropy here, so a barrier from the separate reactants probably grows too fast with temperature, by roughly 15 kJ/mol in 100 K, and these rates give no reliable activation energy."}, "known_errors": "These calculations missed their check against measurements, in every method. On 31 measured rates of molecules in water, ωB97M-V's barriers are 13 kJ/mol (17%) off on average, which is over a hundredfold in rate. It orders 49 of 53 clearly different pairs of molecules' rates rightly, but its differences are about as far off as the measured ones are large. Against 19 etch rates of Si, Ge and their compounds, each taken as one site's barrier, it's 27 kJ/mol (30%) off, and orders only 16 of 21 clear pairs rightly, so it doesn't predict selectivities. Its 22 activation energies are 30 kJ/mol (51%) too low on average. No molecule tested an oxidation, fluoride's attack on Si, or any bond of Si or Ge but Si–O, and nothing tested HfO₂, ZrO₂, a low-k film or any III–V compound but AlN. In our own tests, three new searches in place of the one, with an earlier and less thorough way of following them up, moved 102 barriers by 4 kJ/mol (6%) on average, 13 of them by over 10, and by at most 26. Converging and vibrating the structures again in a triple-zeta basis on every atom moved 21 smaller cases' barriers by 1.2 kJ/mol (1.4%) on average, and by at most 4. The forces leave out the grid's response. Adding it, on a finer grid, moved 34 structures' free energies by 0.3 kJ/mol on average (0.4% of a typical barrier), and by at most 3.", "separate_reactants": {"about": "The zero of every level is the cluster alone at 1 mol/L, and the etchant together with its waters at 13.8 mol/L, which is pure water's 55.3 shared among such clusters, each in the continuum.", "cluster": {"centre": "Si2", "centre's_charge": 0.62, "centre's_neighbours": [{"atoms": "Si2–Cl3", "group": "Cl, which leaves", "length_ang": 2.106, "bond_order": 0.85, "charge": -0.38, "hydrogen_bonds_accepted": 0}, {"atoms": "Si2–Si1", "group": "SiH₃", "length_ang": 2.346, "bond_order": 0.98, "charge": 0.4, "angle_from_the_leaving_atom": 108}, {"atoms": "Si2–H7", "group": "H", "length_ang": 1.482, "bond_order": 0.93, "charge": -0.13, "angle_from_the_leaving_atom": 106}, {"atoms": "Si2–H8", "group": "H", "length_ang": 1.482, "bond_order": 0.93, "charge": -0.13, "angle_from_the_leaving_atom": 106}], "highest_filled_eV": -10.136, "lowest_empty_eV": 0.819}, "etchant_with_its_waters": {"molecules": "4 H₂O", "highest_filled_eV": -11.552}}, "mechanism": "associative: the centre takes a new group, and the bond breaks afterwards", "lowest_path_found": [{"point": "the reactants' complex", "molecules": "Si₂H₅Cl + 4 H₂O", "free_energy_at_25_C_kJ_per_mol": {"ωB97M-V": 18.9, "PBE0-D3(BJ)": 20.4, "r²SCAN-D4": 19.8, "LC-ωPBE-D3(BJ)": 20.5, "CCSD(T)": 23.8, "ωB97M-V in C-PCM": 18.9}, "energy_without_thermal_terms_by_ωB97M-V_kJ_per_mol": -23.4, "centre": "Si2", "centre's_charge": 0.62, "centre's_neighbours": [{"atoms": "Si2–Cl3", "group": "Cl, which leaves", "length_ang": 2.16, "bond_order": 0.75, "charge": -0.45, "hydrogen_bonds_accepted": 0}, {"atoms": "Si2–Si1", "group": "SiH₃", "length_ang": 2.343, "bond_order": 0.98, "charge": 0.4, "angle_from_the_leaving_atom": 105}, {"atoms": "Si2–H11", "group": "H", "length_ang": 1.475, "bond_order": 0.93, "charge": -0.14, "angle_from_the_leaving_atom": 101}, {"atoms": "Si2–H12", "group": "H", "length_ang": 1.476, "bond_order": 0.93, "charge": -0.14, "angle_from_the_leaving_atom": 101}]}, {"point": "held point 1", "what": "No lower saddle was found for this part, in which Si2–O5 forms. In its place this is the structure relaxed with Si2–O5 held apart, from which DFT falls to the bonded side when it's let go.", "force_left_on_that_bond_eV_per_ang": 0.04, "free_energy_at_25_C_kJ_per_mol": {"ωB97M-V": 23.6, "PBE0-D3(BJ)": 24.4, "r²SCAN-D4": 23.3, "LC-ωPBE-D3(BJ)": 23.9, "CCSD(T)": 25.0, "ωB97M-V in C-PCM": 25.0}, "energy_without_thermal_terms_by_ωB97M-V_kJ_per_mol": -14.9, "centre": "Si2", "centre's_charge": 0.61, "centre's_neighbours": [{"atoms": "Si2–Cl3", "group": "Cl, which leaves", "length_ang": 2.114, "bond_order": 0.83, "charge": -0.39, "hydrogen_bonds_accepted": 0}, {"atoms": "Si2–Si1", "group": "SiH₃", "length_ang": 2.346, "bond_order": 0.98, "charge": 0.39, "angle_from_the_leaving_atom": 106}, {"atoms": "Si2–O5", "group": "OH₂", "length_ang": 3.369, "bond_order": 0, "charge": -0.79, "hydrogen_bonds_accepted": 1, "angle_from_the_leaving_atom": 170}, {"atoms": "Si2–H11", "group": "H", "length_ang": 1.48, "bond_order": 0.93, "charge": -0.13, "angle_from_the_leaving_atom": 106}, {"atoms": "Si2–H12", "group": "H", "length_ang": 1.477, "bond_order": 0.93, "charge": -0.13, "angle_from_the_leaving_atom": 106}]}, {"point": "intermediate 1", "what": "an adduct", "molecules": "Si₂H₇OCl + 3 H₂O", "free_energy_at_25_C_kJ_per_mol": {"ωB97M-V": 16.3, "PBE0-D3(BJ)": 16.4, "r²SCAN-D4": 15.4, "LC-ωPBE-D3(BJ)": 18.2, "CCSD(T)": 23.7, "ωB97M-V in C-PCM": 15.7}, "energy_without_thermal_terms_by_ωB97M-V_kJ_per_mol": -33.7, "centre": "Si2", "centre's_charge": 0.7, "centre's_neighbours": [{"atoms": "Si2–Cl3", "group": "Cl, which leaves", "length_ang": 2.398, "bond_order": 0.48, "charge": -0.62, "hydrogen_bonds_accepted": 0}, {"atoms": "Si2–Si1", "group": "SiH₃", "length_ang": 2.343, "bond_order": 0.98, "charge": 0.36, "angle_from_the_leaving_atom": 87}, {"atoms": "Si2–O7", "group": "OH₂", "length_ang": 1.937, "bond_order": 0.38, "charge": -0.73, "hydrogen_bonds_accepted": 0, "angle_from_the_leaving_atom": 176}, {"atoms": "Si2–H11", "group": "H", "length_ang": 1.475, "bond_order": 0.93, "charge": -0.15, "angle_from_the_leaving_atom": 89}, {"atoms": "Si2–H12", "group": "H", "length_ang": 1.475, "bond_order": 0.93, "charge": -0.15, "angle_from_the_leaving_atom": 89}]}, {"point": "saddle 1", "what": "Between the two ends of its descents, Si2–Cl3 breaks, H16 moves from O5 to O7 and H18 moves from O6 to O5.", "unstable_mode_per_cm": "576i", "that_mode_mostly_changes": ["O6–H18", "O5–H18"], "free_energy_at_25_C_kJ_per_mol": {"ωB97M-V": 21.5, "PBE0-D3(BJ)": 19.1, "r²SCAN-D4": 14.5, "LC-ωPBE-D3(BJ)": 21.3, "CCSD(T)": 35.4, "ωB97M-V in C-PCM": 22.9}, "energy_without_thermal_terms_by_ωB97M-V_kJ_per_mol": -21.6, "centre": "Si2", "centre's_charge": 0.74, "centre's_neighbours": [{"atoms": "Si2–Cl3", "group": "Cl, which leaves", "length_ang": 2.675, "bond_order": 0.29, "charge": -0.69, "hydrogen_bonds_accepted": 1}, {"atoms": "Si2–Si1", "group": "SiH₃", "length_ang": 2.34, "bond_order": 0.98, "charge": 0.36, "angle_from_the_leaving_atom": 80}, {"atoms": "Si2–O6", "group": "OH", "length_ang": 1.804, "bond_order": 0.5, "charge": -0.78, "hydrogen_bonds_accepted": 1, "angle_from_the_leaving_atom": 173}, {"atoms": "Si2–H11", "group": "H", "length_ang": 1.471, "bond_order": 0.93, "charge": -0.14, "angle_from_the_leaving_atom": 81}, {"atoms": "Si2–H12", "group": "H", "length_ang": 1.476, "bond_order": 0.93, "charge": -0.14, "angle_from_the_leaving_atom": 85}], "other_changing_bonds": [{"atoms": "O5–H16", "length_ang": 1.021, "bond_order": 0.67}, {"atoms": "O5–H18", "length_ang": 1.198, "bond_order": 0.43}, {"atoms": "O6–H18", "length_ang": 1.218, "bond_order": 0.41}, {"atoms": "O7–H16", "length_ang": 1.568, "bond_order": 0.17}]}, {"point": "the products' complex", "molecules": "Si₂H₆O + Cl⁻ + H₃O⁺ + 2 H₂O", "free_energy_at_25_C_kJ_per_mol": {"ωB97M-V": 3.8, "PBE0-D3(BJ)": -2.8, "r²SCAN-D4": -7.1, "LC-ωPBE-D3(BJ)": 4.3, "CCSD(T)": 10.0, "ωB97M-V in C-PCM": 5.8}, "energy_without_thermal_terms_by_ωB97M-V_kJ_per_mol": -41.0, "centre": "Si2", "centre's_charge": 0.85, "centre's_neighbours": [{"atoms": "Si2–Cl3", "group": "Cl, which leaves", "length_ang": 4.032, "bond_order": 0, "charge": -0.78, "hydrogen_bonds_accepted": 2}, {"atoms": "Si2–Si1", "group": "SiH₃", "length_ang": 2.352, "bond_order": 0.97, "charge": 0.35}, {"atoms": "Si2–O6", "group": "OH", "length_ang": 1.676, "bond_order": 0.72, "charge": -0.88, "hydrogen_bonds_accepted": 1}, {"atoms": "Si2–H11", "group": "H", "length_ang": 1.487, "bond_order": 0.92, "charge": -0.16}, {"atoms": "Si2–H12", "group": "H", "length_ang": 1.483, "bond_order": 0.93, "charge": -0.15}]}], "barrier": {"at_25_C_kJ_per_mol": {"ωB97M-V": 23.6, "PBE0-D3(BJ)": 24.4, "r²SCAN-D4": 23.3, "LC-ωPBE-D3(BJ)": 23.9, "CCSD(T)": 35.4, "ωB97M-V in C-PCM": 25.0}, "range_over_the_methods_kJ_per_mol": 12.1, "that_range_as_percent_of_ωB97M-V's_barrier": 51, "by_ωB97M-V_it_runs": "from the separate reactants to held point 1", "its_parts_by_ωB97M-V_kJ_per_mol": {"energy_in_a_vacuum": -13.5, "the_continuum": -1.3, "zero_point_energy": 1.7, "thermal_enthalpy": 3.5, "minus_T_times_entropy": 33.2}, "the_same_rise_by_the_structures'_B3LYP-D4_kJ_per_mol": 25.7}, "rates": [{"celsius": 25, "barrier_by_ωB97M-V_kJ_per_mol": 23.6, "log10_of_the_rate_per_second_in_pure_water": {"ωB97M-V": 8.7, "PBE0-D3(BJ)": 8.5, "r²SCAN-D4": 8.7, "LC-ωPBE-D3(BJ)": 8.6, "CCSD(T)": 6.6, "ωB97M-V in C-PCM": 8.4}}, {"celsius": 80, "barrier_by_ωB97M-V_kJ_per_mol": 30.7, "log10_of_the_rate_per_second_in_pure_water": {"ωB97M-V": 8.3, "PBE0-D3(BJ)": 8.2, "r²SCAN-D4": 8.4, "LC-ωPBE-D3(BJ)": 8.3, "CCSD(T)": 6.3, "ωB97M-V in C-PCM": 8.1}}, {"celsius": 160, "barrier_by_ωB97M-V_kJ_per_mol": 43.0, "log10_of_the_rate_per_second_in_pure_water": {"ωB97M-V": 7.8, "PBE0-D3(BJ)": 7.9, "r²SCAN-D4": 8.0, "LC-ωPBE-D3(BJ)": 7.8, "CCSD(T)": 6.1, "ωB97M-V in C-PCM": 7.6}}], "net_reaction": {"about": "That bond's reaction with the neutral reagent, between separate molecules in the continuum with no explicit water, each at 1 mol/L but for water, which is pure. Against eight measured equilibria, ωB97M-V's net reactions are 28 kJ/mol (109%) too favourable for the four in which HF replaces a borate's OH, and 6 (47%) off on average for the rest.", "smiles": "O + [SiH3][SiH2]Cl >> Cl + O[SiH2][SiH3]", "free_energy_at_25_C_kJ_per_mol": {"ωB97M-V": 10.9, "PBE0-D3(BJ)": 16.6, "r²SCAN-D4": 11.0, "LC-ωPBE-D3(BJ)": 12.1, "CCSD(T)": 12.0, "ωB97M-V in C-PCM": 4.5}, "energy_without_thermal_terms_by_ωB97M-V_kJ_per_mol": 25.0}, "other_saddles_or_held_points": {"about": "These are the structures' own B3LYP-D4 energies, with no thermal terms, above the reactants' complex. None is on the paths above.", "list": [{"between": ["the reactants' complex", "an adduct"], "is_a_saddle": true, "energy_kJ_per_mol": 13.6, "changing_bonds_ang": ["Si–Cl 2.53", "Si–O 1.84", "O–H 1.26", "O–H 1.17"]}]}, "starts_in_the_search": 11598, "doubts": ["Some of these results are doubtful; see the notes after them."], "series": ["Si–Cl, with H or SiH₃ on the centre, in which what changes is the number of SiH₃ groups on the centre", "SiH₂(SiH₃)–Cl with each etchant"], "structures_ang": {"the separate cluster": ["Si -0.390 0.420 -1.075", "Si 0.310 -0.227 1.068", "Cl 1.082 -2.182 0.932", "H 0.766 0.364 -2.006", "H -1.452 -0.507 -1.543", "H -0.924 1.805 -1.026", "H 1.406 0.615 1.602", "H -0.799 -0.286 2.048"], "the reactants' complex": ["Si -2.798 -1.024 0.066", "Si -0.846 -1.526 1.261", "Cl -1.099 -3.573 1.902", "O 0.163 1.124 -2.069", "O 2.829 0.776 -1.537", "O -0.381 0.880 0.554", "O 2.314 1.009 1.160", "H -3.467 0.162 0.660", "H -3.747 -2.168 0.092", "H -2.456 -0.724 -1.348", "H 0.396 -1.619 0.469", "H -0.670 -0.833 2.552", "H -0.165 0.358 -2.565", "H 1.141 0.986 -1.990", "H 2.752 0.863 -0.555", "H 3.394 1.514 -1.814", "H -0.960 1.593 0.864", "H -0.274 1.011 -0.428", "H 2.541 0.213 1.664", "H 1.333 0.977 1.061"], "held point 1": ["Si 0.078 0.927 2.853", "Si -1.173 -0.662 1.663", "Cl -3.096 -0.676 2.541", "O -0.050 -1.868 -2.171", "O 1.609 -0.873 -0.225", "O -0.981 0.678 -2.632", "O 0.760 1.679 -0.756", "H 1.507 0.896 2.456", "H -0.483 2.279 2.600", "H -0.037 0.618 4.302", "H -0.661 -2.044 1.797", "H -1.390 -0.329 0.241", "H -0.770 -2.392 -1.789", "H -0.458 -0.993 -2.392", "H 1.071 -1.328 -0.920", "H 1.483 2.234 -1.084", "H -0.761 1.010 -3.515", "H -0.356 1.139 -2.018", "H 2.530 -1.106 -0.416", "H 1.178 0.810 -0.535"], "intermediate 1": ["Si -0.292 -0.574 -2.009", "Si 0.550 1.570 -1.579", "Cl 0.590 1.915 -3.951", "O -0.576 -1.679 2.186", "O 1.869 -0.594 1.424", "O -1.693 0.781 1.534", "O 0.568 1.425 0.353", "H -0.549 -1.365 -0.774", "H 0.675 -1.335 -2.844", "H -1.573 -0.469 -2.757", "H 2.006 1.798 -1.538", "H -0.371 2.714 -1.446", "H -0.678 -2.012 3.092", "H -0.877 -2.406 1.616", "H 2.301 -1.166 0.770", "H 1.070 -1.093 1.716", "H -2.421 0.660 0.904", "H -0.333 1.267 0.781", "H 1.152 0.691 0.728", "H -1.421 -0.130 1.794"], "saddle 1": ["Si -0.290 1.587 -1.419", "Si 1.362 0.907 0.093", "Cl 0.202 2.835 1.540", "O -1.823 0.431 2.049", "O 0.646 -2.483 -0.629", "O 2.065 -0.531 -0.740", "O -1.634 -1.637 0.256", "H -0.075 3.002 -1.818", "H -0.236 0.759 -2.661", "H -1.652 1.446 -0.850", "H 1.014 0.131 1.292", "H 2.575 1.743 0.178", "H -1.654 0.114 2.950", "H -1.211 1.194 1.935", "H 1.007 -3.124 0.006", "H -0.253 -2.168 -0.261", "H 2.436 -0.419 -1.631", "H 1.381 -1.539 -0.702", "H -2.210 -1.371 -0.477", "H -1.649 -0.874 0.890"], "the products' complex": ["Si -2.540 0.016 -0.768", "Si -0.765 0.959 -1.989", "Cl 0.850 -2.709 -1.549", "O -0.072 1.631 2.328", "O 1.895 -1.945 1.263", "O 0.708 0.299 -1.538", "O 1.735 0.559 0.833", "H -2.259 0.107 0.691", "H -3.796 0.760 -1.054", "H -2.743 -1.412 -1.123", "H -0.973 0.770 -3.449", "H -0.643 2.409 -1.704", "H -0.921 1.172 2.213", "H 1.840 -0.444 1.076", "H 2.806 -2.263 1.371", "H 1.595 -2.297 0.383", "H 1.350 0.555 -0.107", "H 0.122 1.567 3.278", "H 1.027 0.966 1.448", "H 0.784 -0.700 -1.603"]}, "notes_on_the_results": {"doubts": ["The highest point of the climb is held point 1, and no saddle, so the barrier is only a rough one."]}, "run_times": ["search by a learned potential (OrbMol-v2) plus a model of solvation, 2 runs (12 to 20 atoms): 287 to 1,016 s each on 16 vCPUs (AMD EPYC).", "convergence of saddles, with the descents to their ends, by B3LYP-D4 in C-PCM water, in PySCF, 4 runs (20 atoms): 182 to 676 s each on 8 vCPUs (AMD EPYC, Intel Xeon).", "relaxation of the lowest candidates by B3LYP-D4 in C-PCM water, in PySCF, 3 runs (20 atoms): 227 to 323 s each on 8 vCPUs (AMD EPYC).", "vibrations by B3LYP-D4 in C-PCM water, in PySCF, 5 runs (20 atoms): 222 to 325 s each on 16 vCPUs (AMD EPYC, Intel Xeon).", "search by a learned potential (OrbMol-v2) plus a model of solvation, 4 runs (2 to 9 atoms): 9 to 26 s each on 4 vCPUs (AMD EPYC).", "relaxation of the lowest candidates by B3LYP-D4 in C-PCM water, in PySCF, 5 runs (2 to 12 atoms): 15 to 133 s each on 4 vCPUs (AMD EPYC).", "vibrations by B3LYP-D4 in C-PCM water, in PySCF, 5 runs (2 to 12 atoms): 7 to 235 s each on 4 vCPUs (AMD EPYC, Intel Xeon).", "def2-TZVPD single points in PySCF, in four functionals in SMD water, and in ωB97M-V also in C-PCM and a vacuum, 10 runs (2 to 20 atoms): 9 to 321 s each on 4 vCPUs (AMD EPYC)."]}